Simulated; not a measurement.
{"material": "GaN with Be on 25% of the cation sites and Ge on 25% of the cation sites, stress-free", "series": ["GaN with 12 Be on cation sites and 12 X on cation sites, in a cell of 48 formula units, stress-free: the element X changes", "GaN with n Be on cation sites and n Ge on cation sites, in a cell of 48 formula units, stress-free: the number n changes", "GaN with 12 X on cation sites and 12 Ge on cation sites, in a cell of 48 formula units, stress-free: the element X changes"], "method": "Plane-wave PAW DFT in our DFT code, with static nuclei, in a neutral periodic cell of 48 formula units, Ga24Be12Ge12N48. Structures were searched with the learned potential PET-MAD, which also proposed the steps, and relaxed on r²SCAN+rVV10's forces at the k-point (¼, ¼, ¼). Values in r²SCAN, PBEsol and LDA are each relaxed again in that functional, on its own lattice, and HSE06's are single points on the r²SCAN+rVV10 structures. Energies, gaps and charges are taken on four k-points that include Γ, after a search for lower electronic states, which also tries spin in the main method, and in the others if the gap is narrow. A gap is between the last filled and the first empty level there, a defect's included. The smooth cutoff is centred at 570 eV, or 510 eV in HSE06. The cell's size and c/a are free, and it keeps its hexagonal or cubic shape. The cations are in one fixed quasi-random arrangement. Coordinations are Hoppe's effective ones, with their weighted bond lengths. The layered structure is the wurtzite's own cell, relaxed with each column's mean buckling held at zero, so it needn't be a minimum. Rock salt and zinc blende have a quasi-random arrangement of their own. Two cells' levels are lined up by the mean electrostatic potential at their N atoms. There is no vibrational, surface or interface energy.", "known_errors": ["The checks against measurements give mean differences, for r²SCAN+rVV10 unless another method is named. Our marks were set beforehand. A value's is in brackets, and changes between compositions or stresses have to be within 50% of their size, with 80% going the right way.", "The lattice constant a, against AlScN and GaScN films: 0.8% off on 13 values (mark 1%); the changes are 31% off; 9 of 9 go the right way. This met our marks.", "The ratio c/a, against AlScN, AlBN, GaScN and ZnMgO films: 0.9% off on 20 values (mark 1.5%); the changes are 33% off; 12 of 12 go the right way. This met our marks.", "The HSE06 gap, against AlScN, AlBN, AlYN and ZnMgO films: 12% off on 13 values (mark 10%); the changes are 39% off; 7 of 8 go the right way. This missed our marks.", "The dopant's share past which rock salt is lower than wurtzite, against where it first appears in films: 33% off on 4 values (mark 25%). This missed our marks. It's 49% against 35 to 40% in AlScN, 37% against 58% in ZnMgO, and 19% against 30% in AlCrN.", "Other dopants weren't checked, nor the effects of vacancies or strain.", "VASP's r²SCAN+rVV10 differs by 1% on 7 energies (of 339 meV per formula unit on average).", "In undoped crystals, on 33 energies (of 350 meV per formula unit on average), the differences from the RPA are 3% for r²SCAN+rVV10, 5% for r²SCAN, 9% for PBEsol, 6% for LDA and 4% for HSE06.", "A doped cell's stress-free phases are searched twice, the second time harder. So a lower form may remain.", "Another quasi-random arrangement of the dopants changed 36 energies between phases by 5% on average, and 27 meV per formula unit at most."], "energy_over_the_wurtzite_phase_meV_per_formula_unit": {"layered hexagonal (held flat)": {"r²SCAN+rVV10": 463.4, "r²SCAN": 461.9, "PBEsol": 438.4, "LDA": 454.8, "HSE06": 460.3, "methods_agree_on_the_sign": "yes"}, "zinc blende": {"r²SCAN+rVV10": -4.8, "r²SCAN": -4.5, "PBEsol": -4.7, "LDA": -5.5, "HSE06": -0.6, "methods_agree_on_the_sign": "too close to tell"}}, "lowest_of_these": {"r²SCAN+rVV10": "zinc blende", "r²SCAN": "zinc blende", "PBEsol": "zinc blende", "LDA": "zinc blende", "HSE06": "zinc blende or wurtzite (within 2 meV)"}, "changes": {"from": "GaN, stress-free", "the layered hexagonal (held flat) phase's energy over the wurtzite phase's, in meV per formula unit": {"r²SCAN+rVV10": -26.8, "r²SCAN": -33.5, "PBEsol": -29.7, "LDA": -32.2, "HSE06": -29.4, "methods_agree_on_the_sign": "yes"}, "the zinc blende phase's energy over the wurtzite phase's, in meV per formula unit": {"r²SCAN+rVV10": -18.5, "r²SCAN": -18.5, "PBEsol": -16.3, "LDA": -16.3, "HSE06": -19.5, "methods_agree_on_the_sign": "yes"}, "the wurtzite phase's gap, in eV": {"r²SCAN+rVV10": -0.04, "r²SCAN": -0.03, "PBEsol": -0.06, "LDA": -0.11, "HSE06": -0.04, "methods_agree_on_the_sign": "too close to tell"}, "the wurtzite phase's last filled and first empty levels, in eV": {"HSE06": [0.43, 0.39]}}, "phases": {"wurtzite": {"search": "PET-MAD relaxed 51 starts, of which 51 kept this phase, and r²SCAN+rVV10 refined 2.", "r²SCAN+rVV10": {"a_A": 3.079, "c_A": 5.016, "c_over_a": 1.629, "mean_u": 0.3762, "least_and_most_buckling_of_a_column_A": [0.55, 0.77], "volume_per_cation_site_A3": 20.59, "by_element": {"Ga": {"coordination": 3.9, "bond_A": 1.929, "bader_charge_e": 1.66}, "Be": {"coordination": 3.8, "bond_A": 1.794, "bader_charge_e": 1.73}, "Ge": {"coordination": 3.9, "bond_A": 1.866, "bader_charge_e": 2.06}, "N": {"coordination": 3.9, "bond_A": 1.877, "bader_charge_e": -1.78}}}, "r²SCAN": {"a_A": 3.085, "c_A": 5.026}, "PBEsol": {"a_A": 3.082, "c_A": 5.025}, "LDA": {"a_A": 3.055, "c_A": 4.983}, "gap_eV": {"r²SCAN+rVV10": 2.33, "r²SCAN": 2.33, "PBEsol": 1.83, "LDA": 2.02, "HSE06": 3.22}}, "layered hexagonal (held flat)": {"r²SCAN+rVV10": {"a_A": 3.157, "c_A": 4.814, "c_over_a": 1.525, "mean_u": 0.5, "least_and_most_buckling_of_a_column_A": [0.0, 0.0], "volume_per_cation_site_A3": 20.78, "by_element": {"Ga": {"coordination": 3.4, "bond_A": 1.907, "bader_charge_e": 1.69}, "Be": {"coordination": 2.9, "bond_A": 1.713, "bader_charge_e": 1.74}, "Ge": {"coordination": 3.6, "bond_A": 1.863, "bader_charge_e": 2.08}, "N": {"coordination": 3.1, "bond_A": 1.833, "bader_charge_e": -1.8}}}, "r²SCAN": {"a_A": 3.152, "c_A": 4.893}, "PBEsol": {"a_A": 3.168, "c_A": 4.798}, "LDA": {"a_A": 3.144, "c_A": 4.74}, "gap_eV": {"r²SCAN+rVV10": 1.07, "r²SCAN": 1.03, "PBEsol": 0.63, "LDA": 0.84, "HSE06": 1.91}, "last_filled_and_first_empty_levels'_shifts_from_the_wurtzite_phase_eV": {"HSE06": [1.04, -0.26]}}, "rock salt": {"search": "PET-MAD relaxed 27 starts, of which 0 kept this phase, and r²SCAN+rVV10 refined 2.", "not_found": "In r²SCAN+rVV10 it distorted past our own limit of 0.40 Å rms. It ended 0.88 Å rms from that lattice's sites. That end lies at +741.1 meV per formula unit from the wurtzite phase."}, "zinc blende": {"search": "PET-MAD relaxed 51 starts, of which 51 kept this phase, and r²SCAN+rVV10 refined 2.", "r²SCAN+rVV10": {"a_A": 4.35, "volume_per_cation_site_A3": 20.58, "by_element": {"Ga": {"coordination": 3.9, "bond_A": 1.931, "bader_charge_e": 1.65}, "Ge": {"coordination": 4.0, "bond_A": 1.865, "bader_charge_e": 2.06}, "Be": {"coordination": 3.8, "bond_A": 1.789, "bader_charge_e": 1.73}, "N": {"coordination": 3.9, "bond_A": 1.877, "bader_charge_e": -1.77}}}, "r²SCAN": {"a_A": 4.359}, "PBEsol": {"a_A": 4.357}, "LDA": {"a_A": 4.318}, "gap_eV": {"r²SCAN+rVV10": 2.53, "r²SCAN": 2.53, "PBEsol": 2.02, "LDA": 2.22, "HSE06": 3.42}, "last_filled_and_first_empty_levels'_shifts_from_the_wurtzite_phase_eV": {"HSE06": [-0.27, -0.07]}}}, "r²SCAN+rVV10_structure_of_the_wurtzite_phase": {"cell_A": [[9.236, 0.0, 0.0], [0.0, 10.664, 0.0], [0.0, 0.0, 10.032]], "fractional_positions": {"Ga": "0.0087 0.9959 0.0056; 0.1715 0.2481 0.0079; 0.0103 0.9998 0.4970; 0.1727 0.2433 0.4992; 0.0122 0.1611 0.7495; 0.1798 0.4142 0.7531; 0.0021 0.6724 0.2452; 0.0093 0.4995 0.5010; 0.0099 0.6712 0.7515; 0.3161 0.1568 0.2489; 0.4865 0.4140 0.2452; 0.4882 0.2419 0.5132; 0.4863 0.9264 0.2456; 0.4790 0.9266 0.7541; 0.8344 0.2420 0.0004; 0.6635 0.9988 0.5011; 0.8396 0.2437 0.4979; 0.6579 0.1696 0.7521; 0.8341 0.4142 0.7495; 0.6577 0.4989 0.9922; 0.8418 0.9265 0.2436; 0.6620 0.4944 0.5089; 0.8364 0.7556 0.5025; 0.6608 0.6640 0.7527", "Be": "0.0161 0.1621 0.2541; 0.1697 0.4090 0.2486; 0.1705 0.9284 0.2480; 0.1785 0.9232 0.7490; 0.3313 0.9997 0.9995; 0.3260 0.0031 0.5095; 0.3294 0.1611 0.7478; 0.4936 0.4127 0.7526; 0.3328 0.4990 0.9960; 0.3349 0.6651 0.7452; 0.6622 0.9969 0.9999; 0.8268 0.7582 0.0005", "Ge": "0.0083 0.5020 0.0018; 0.1755 0.7578 0.9905; 0.1698 0.7642 0.5071; 0.4905 0.2444 0.9870; 0.4987 0.7563 0.9891; 0.3265 0.6598 0.2400; 0.3326 0.4959 0.5080; 0.4969 0.7577 0.5051; 0.6637 0.1644 0.2455; 0.8393 0.4126 0.2497; 0.6702 0.6686 0.2459; 0.8353 0.9188 0.7616", "N": "0.0151 0.0058 0.1961; 0.1557 0.2585 0.1979; 0.0037 0.1659 0.4275; 0.1760 0.4196 0.4288; 0.0048 0.9878 0.6930; 0.1788 0.2473 0.6905; 0.0027 0.1652 0.9390; 0.1740 0.4257 0.9447; 0.0039 0.4959 0.1906; 0.1732 0.7557 0.1826; 0.0089 0.6723 0.4389; 0.1802 0.9164 0.4294; 0.0037 0.5012 0.6905; 0.1818 0.7530 0.6894; 0.9993 0.6717 0.9481; 0.1781 0.9163 0.9275; 0.3187 0.9934 0.1742; 0.4996 0.2466 0.1809; 0.3351 0.1508 0.4379; 0.4932 0.4167 0.4370; 0.3192 0.0080 0.6817; 0.4880 0.2559 0.7003; 0.3326 0.1561 0.9340; 0.4869 0.4145 0.9364; 0.3213 0.4995 0.1797; 0.4986 0.7431 0.1854; 0.3342 0.6663 0.4334; 0.4904 0.9159 0.4403; 0.3444 0.5083 0.6889; 0.4904 0.7475 0.6868; 0.3370 0.6626 0.9336; 0.4995 0.9216 0.9479; 0.6644 0.0035 0.1804; 0.8329 0.2484 0.1949; 0.6625 0.1685 0.4317; 0.8348 0.4200 0.4340; 0.6686 0.9959 0.6923; 0.8354 0.2456 0.6881; 0.6611 0.1591 0.9451; 0.8399 0.4201 0.9449; 0.6703 0.5004 0.1928; 0.8280 0.7506 0.1803; 0.6605 0.6687 0.4350; 0.8331 0.9187 0.4357; 0.6573 0.4933 0.6970; 0.8324 0.7528 0.6930; 0.6694 0.6739 0.9456; 0.8251 0.9127 0.9459"}}, "run_times": ["one phase's search with PET-MAD, and its r²SCAN+rVV10 relaxations in our DFT code, 6 runs (96 atoms): 89 to 1,238 s each on 8 vCPUs (AMD EPYC, AMD EPYC 9755, Intel Xeon).", "one route's r²SCAN+rVV10 relaxations and elastic bands in our DFT code, with starts and steps from PET-MAD (96 atoms): 969 s on 8 vCPUs (AMD EPYC 9755).", "r²SCAN+rVV10 single points in our DFT code, with a search for lower electronic states and Bader charges (96 atoms): 511 s on 8 vCPUs (AMD EPYC 9755).", "the phases, bands and saddle relaxed again in r²SCAN, in our DFT code, with steps from PET-MAD (96 atoms): 753 s on 8 vCPUs (AMD EPYC 9755).", "r²SCAN single points in our DFT code, with a search for lower electronic states (96 atoms): 146 s on 8 vCPUs (AMD EPYC 9755).", "the phases, bands and saddle relaxed again in PBEsol, in our DFT code, with steps from PET-MAD (96 atoms): 507 s on 8 vCPUs (AMD EPYC 9755).", "PBEsol single points in our DFT code, with a search for lower electronic states (96 atoms): 291 s on 8 vCPUs (AMD EPYC 9755).", "the phases, bands and saddle relaxed again in LDA, in our DFT code, with steps from PET-MAD (96 atoms): 526 s on 8 vCPUs (AMD EPYC 9755).", "LDA single points in our DFT code, with a search for lower electronic states (96 atoms): 93 s on 8 vCPUs (AMD EPYC 9755).", "HSE06 single points in our DFT code, with a search for lower electronic states (96 atoms): 63 s on one H100."]}